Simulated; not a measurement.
{"step": "Ge–H + H in a bond of the channel → bare Ge + H₂, in a cell of charge +1", "site": "a dangling bond on Ge, backed by three Si", "place": "0.5 Å into the Si₀.₇₅Ge₀.₂₅ from interface 2, relaxed Si₀.₇₅Ge₀.₂₅(001) under SiO₂", "stack": "SiO₂ on relaxed Si₀.₇₅Ge₀.₂₅(001)", "series": ["H that takes the H off one passivated site (at H112, a dangling bond on Ge, backed by three Si) in a stack of SiO₂ on relaxed Si₀.₇₅Ge₀.₂₅(001), by that H", "the step X–H + H in a bond of the channel → bare X + H₂, in a cell of charge +1 (X is the site's own atom), at the dangling bonds in a stack of SiO₂ on relaxed Si₀.₇₅Ge₀.₂₅(001)", "X–H + H in a bond of the channel → bare X + H₂, in a cell of charge +1 (X is the site's own atom), at the dangling bond that H112 leaves in a stack of SiO₂ on relaxed Si₀.₇₅Ge₀.₂₅(001), and in stacks of the same bonding, by the channel's share of Ge"], "model": "The clean cell has 212 atoms and is 11.0 × 11.0 Å in the plane. It repeats 18 Å of Si₀.₇₅Ge₀.₂₅ and 12 Å of amorphous SiO₂, with no vacuum. In the plane the Si₀.₇₅Ge₀.₂₅ has r²SCAN's lattice constant (a = 5.495 Å). The alloy is ordered, but its atoms that bond to the film's anions are all Si, and those that bear H are Ge. Its band edges are those of a 16-atom cell of another order, which in r²SCAN lay within 0.06 eV (about 10% of the gap) of the mean of six random 64-atom ones. The film is one small, fully bonded network of about 2.3 g/cm³, which stands in for the glass. The channel's atoms with one, two and three bonds to O number 5, 2 and 1 at interface 1, and 4, 3 and 2 at interface 2. The cell has the bonds of a model of SiO₂ on relaxed Si₀.₅Ge₀.₅(001). That is one of 48 networks that were annealed by switching bonds under a model of springs, with four H atoms on chosen sorts of site. The learned potential PET-MAD relaxed the lowest, and r²SCAN chose among eight for a low energy, a clean gap, a small field in the channel and a usual density. The cell was aged until 47 anneals and pushes with PET-MAD proposed nothing that r²SCAN put 0.01 eV lower. r²SCAN then relaxed its atoms and its period. A real interface has many local structures, and this is only one. The alloy's order has two planes of pure Si and two of half Ge in turn, which a trend with depth will follow.", "method": "Plane-wave PAW DFT in our DFT code, with waves that fade out about a cutoff of 510 eV and end at 561, the one k-point (¼, ¼, ¼) and 0.01 eV of Gaussian smearing. A model of springs sketched routes for this step, with its possible partners and the sides from which they meet. A learned potential followed those, and proposed 2 routes. The meta-GGA r²SCAN took a single point at each one's top, and relaxed the ends of each, with all atoms free in a fixed lattice. It ran a climbing-image nudged elastic band of five inner images on 2 of them, and the one with about the lowest top is given, with a preference for the named bonds and for low ends. The screened hybrid HSE06 then relaxed that route's ends and band again. The values in the double range-separated hybrid HISS are single points on HSE06's structures. A charge's periodic images are removed by this study's own solution of Komsa and Pasquarello's model for layered dielectrics. A band edge is the bulk's in the same functional, lined up by the potential in its layer. Every functional's start, top and end were solved with a search for lower electronic states. This is one step at one site of one model, and another mechanism can be lower. The energies have no vibrations, tunnelling or temperature.", "known_errors": "Against 10 measured activation energies of H₂'s reaction with dangling bonds and of the H's loss, with zero-point terms, HSE06 was 0.35 eV off on average (16% of their size). That missed our marks, but beat predicting no change between like cases. The others' mean misses were: HISS 0.36 eV (17%), r²SCAN 0.39 eV (18%). At the Si and Ge of a channel, its barriers counted from H₂ in the gas were on average 0.33 eV too low (21%), and its energies to free an H atom 0.48 eV too high (18%). Some of the measured barriers count from H₂ dissolved in the oxide, which could move that first error by 0.1 eV (6%) either way. Those are all in Si, SiGe, SiC or SiO₂, and no other material's, passivant's or step's energy was checked. In 162 cases drawn at random, a wider search from another seed found a top over 0.1 eV lower in r²SCAN for 11, by up to 1.05 eV (65% of its barrier). In 124 cases, VASP's r²SCAN barrier on the same structures differed by 0.01 eV on average (0.9%). A site alone was relaxed once from the clean stack's structure, with no search for lower forms. ", "notes": ["In r²SCAN another route's start, with the reactants placed otherwise, lies 0.13 eV under this one's, so the barrier from there is that much higher."], "conventions": "The reaction energy is the end's less the start's. Each is this route's own local minimum, with the reactants or the products side by side, and their lowest form can lie well under it. Atoms keep their numbers in the clean stack, but for added ones and the site's own H, which follow those, and z runs across the layers. Each near atom is given in one periodic image, so a bond may cross the cell's edge. An IAO charge is an atom's charge in our DFT code's intrinsic atomic orbitals. This thin cell's gap is wider than the bulk's, so it can hold a carrier on atoms that it would leave in a thick layer.", "bonds_in_HSE06": {"broken": ["Ge5–H213", "Ge5–H214", "Si14–H214"], "formed": ["Ge5–Si14", "H213–H214"]}, "barrier_eV": {"HSE06": 0.89, "HISS": 1.03, "r²SCAN": 0.88}, "reverse_barrier_eV": {"HSE06": 0.78, "HISS": 0.84, "r²SCAN": 0.83}, "reaction_energy_eV": {"HSE06": 0.11, "HISS": 0.19, "r²SCAN": 0.05}, "eV over the neutral dangling bond alone, H₂ in the gas and a hole at the valence edge of Si₀.₇₅Ge₀.₂₅": {"start": {"HSE06": 0.1, "HISS": -0.14, "r²SCAN": 0.33}, "top": {"HSE06": 1.0, "HISS": 0.89, "r²SCAN": 1.22}, "end": {"HSE06": 0.21, "HISS": 0.05, "r²SCAN": 0.38}}, "agreement_of_the_functionals": {"spread_of_the_barrier": "0.15 eV, or 17% of HSE06's barrier", "all_give_the_reaction_energy_one_sign": true}, "paths": {"HSE06": {"distance_along_it_angstrom": [0.0, 1.2, 2.27, 3.18, 3.67, 4.61, 5.55], "uncorrected_energy_eV": [0.0, 0.88, 0.16, 0.1, 0.11, 0.1, 0.09], "lengths_angstrom": {"Ge5–Si14": [3.18, 2.59, 2.4, 2.39, 2.39, 2.39, 2.4], "Ge5–H213": [1.52, 1.63, 2.09, 2.43, 2.62, 2.6, 2.15], "Ge5–H214": [1.68, 1.67, 2.05, 2.43, 2.71, 2.6, 2.17], "Si14–H214": [1.63, 2.01, 2.98, 3.56, 3.93, 3.95, 3.44], "Si22–H214": [3.34, 3.58, 4.47, 5.24, 5.62, 5.43, 4.74], "H213–H214": [2.3, 1.16, 0.77, 0.76, 0.75, 0.75, 0.77]}}, "r²SCAN": {"distance_along_it_angstrom": [0.0, 1.26, 2.28, 3.3, 4.18, 4.95, 5.7], "uncorrected_energy_eV": [0.0, 0.87, 0.21, 0.09, 0.08, 0.07, 0.07], "lengths_angstrom": {"Ge5–Si14": [3.2, 2.58, 2.4, 2.39, 2.38, 2.38, 2.38], "Ge5–H213": [1.52, 1.63, 2.12, 2.55, 2.88, 3.04, 3.1], "Ge5–H214": [1.67, 1.67, 2.05, 2.59, 2.92, 3.05, 3.06], "Si14–H214": [1.64, 2.02, 2.94, 3.54, 4.12, 4.34, 4.02], "Si22–H214": [3.36, 3.6, 4.43, 5.18, 5.8, 5.89, 5.46], "H213–H214": [2.33, 1.15, 0.77, 0.75, 0.75, 0.75, 0.75]}}}, "hydrogen's_vibrations_in_r²SCAN": {"moving_atoms_with_all_others_held": ["H213", "H214"], "harmonic_modes_per_cm": {"start": [407, 465, 643, 765, 1785, 2174], "top": ["1184i", 459, 544, 808, 1624, 1802], "end": ["70i", 127, 145, 236, 276, 4366]}, "zero_point_energy_to_add_eV": {"barrier": {"H": -0.062, "D": -0.044}, "reverse_barrier": {"H": 0.005, "D": 0.004}, "reaction_energy": {"H": -0.068, "D": -0.048}}}, "rates": {"about": "Estimates as (kT/h) exp(−barrier/kT), with any zero-point term above, and with no entropy or tunnelling. They are for atoms that already lie as at that end, so the supply of a reactant isn't in them. A barrier under 0.15 eV has none, nor has a path with no top between its ends, or an end that is held or that lies over a dip. The isotope ratio is from the harmonic partition functions of the modes above. An error of 0.1 eV is a factor of 18 at 125 °C, and of 6 at 400 °C.", "forward at 125 °C": {"log10_per_second": {"HSE06": 2.4, "HISS": 0.7, "r²SCAN": 2.6}, "spread_in_decades": 1.9, "rate_over_that_with_D_for_every_moving_H": 2.0}, "forward at 400 °C": {"log10_per_second": {"HSE06": 6.9, "HISS": 5.9, "r²SCAN": 7.0}, "spread_in_decades": 1.1, "rate_over_that_with_D_for_every_moving_H": 1.7}, "reverse at 125 °C": {"log10_per_second": {"HSE06": 3.0, "HISS": 2.2, "r²SCAN": 2.3}, "spread_in_decades": 0.8, "rate_over_that_with_D_for_every_moving_H": 2.5}, "reverse at 400 °C": {"log10_per_second": {"HSE06": 7.3, "HISS": 6.8, "r²SCAN": 6.9}, "spread_in_decades": 0.5, "rate_over_that_with_D_for_every_moving_H": 2.2}}, "electrons_in_HSE06": {"gap of Si₀.₇₅Ge₀.₂₅, eV": 1.01, "start": {"iao_charges": {"H213": 0.01, "H214": -0.1, "Ge5": 0.17, "Si14": 0.14, "Si22": 0.01}, "localised orbitals over the valence edge of Si₀.₇₅Ge₀.₂₅": [{"eV": 0.73, "spin": "both", "filling": 0.0, "largest_shares": {"Si14": 0.15, "Ge5": 0.14, "H214": 0.09, "Si8": 0.03}}]}, "top": {"iao_charges": {"H213": 0.07, "H214": 0.14, "Ge5": 0.0, "Si14": -0.04, "Si22": 0.01}}, "end": {"iao_charges": {"H213": 0.06, "H214": 0.08, "Ge5": 0.13, "Si14": -0.06, "Si22": 0.02}, "localised orbitals over the valence edge of Si₀.₇₅Ge₀.₂₅": [{"eV": 0.58, "spin": "both", "filling": 0.0, "largest_shares": {"Ge5": 0.35, "H214": 0.07, "H213": 0.06, "Si18": 0.06}}]}}, "ends_in_HSE06": {"start": [{"atom": "H213", "bonds_angstrom": {"Ge5": 1.52}}, {"atom": "H214", "bonds_angstrom": {"Si14": 1.631, "Ge5": 1.675}, "bond_angles_degrees": [148.1]}, {"atom": "Ge5", "bonds_angstrom": {"H213": 1.52, "H214": 1.675, "Si4": 2.411, "Si13": 2.417}, "bond_angles_degrees": [92.2, 103.8, 105.3, 111.4, 118.7, 120.0]}, {"atom": "Si14", "bonds_angstrom": {"H214": 1.631, "Si23": 2.318, "Si8": 2.319, "Si22": 2.333}, "bond_angles_degrees": [87.5, 105.7, 107.8, 113.9, 118.1, 119.6]}, {"atom": "Si22", "bonds_angstrom": {"Si30": 2.311, "Si9": 2.313, "Si14": 2.333, "Ge25": 2.401}, "bond_angles_degrees": [99.3, 108.9, 109.4, 110.0, 114.1, 114.8]}], "end": [{"atom": "H213", "bonds_angstrom": {"H214": 0.77}}, {"atom": "H214", "bonds_angstrom": {"H213": 0.77}}, {"atom": "Ge5", "bonds_angstrom": {"Si14": 2.398, "Si13": 2.399, "Si4": 2.473}, "bond_angles_degrees": [109.4, 116.6, 118.5]}, {"atom": "Si14", "bonds_angstrom": {"Si8": 2.323, "Si23": 2.343, "Si22": 2.359, "Ge5": 2.398}, "bond_angles_degrees": [95.9, 102.3, 111.9, 113.8, 114.1, 119.5]}, {"atom": "Si22", "bonds_angstrom": {"Si30": 2.314, "Si9": 2.316, "Si14": 2.359, "Ge25": 2.392}, "bond_angles_degrees": [106.2, 107.1, 107.7, 108.7, 113.3, 113.6]}]}, "near_atoms_in_HSE06_angstrom": {"start": {"H214": [-0.29, -0.35, 0.65], "H213": [-0.9, 0.84, -1.23], "Ge5": [-1.67, 0.34, -0.02], "Si14": [0.44, -0.99, 1.96], "Si8": [1.98, -1.93, 0.51], "O207": [1.18, -2.4, -0.83], "O157": [0.47, 2.77, -0.58], "O144": [2.94, -0.71, 0.03], "Si4": [-3.09, -1.52, -0.59], "Si13": [-2.42, 1.89, 1.68], "Si22": [1.62, 0.56, 3.23], "Si6": [1.51, 3.31, 0.58], "Si9": [2.87, 1.93, 1.85], "Si23": [-1.08, -2.4, 3.0], "O111": [-2.61, -2.88, 0.12], "Si1": [3.98, 0.47, 0.5], "Si126": [-0.12, 3.73, -1.77], "O161": [-1.37, 3.02, -2.49], "O191": [-3.09, -1.65, -2.21], "O175": [2.64, 1.89, -2.67], "O110": [-4.53, -1.19, 0.08], "Si21": [-1.02, 3.11, 3.17], "Si18": [-3.85, 0.54, 2.96], "Si30": [0.3, 1.87, 4.61], "O168": [-3.61, 3.2, -1.15], "Si138": [-2.94, 3.37, -2.63], "Ge25": [3.1, -0.94, 4.39], "Si32": [0.37, -3.6, 4.43]}, "top, those over 0.1 Å from the start": {"H214": [0.0, 0.0, 0.0], "H213": [-0.56, 0.61, -0.81], "Ge5": [-1.62, 0.15, 0.35], "Si14": [0.26, -0.88, 1.79], "O111": [-2.68, -2.98, 0.08]}, "end, those over 0.1 Å from the start": {"H214": [-0.3, 0.76, -1.16], "H213": [-0.64, 0.14, -1.47], "Ge5": [-1.51, 0.05, 0.5], "Si14": [0.28, -0.89, 1.8], "Si8": [1.89, -1.89, 0.45], "O207": [1.16, -2.38, -0.93], "O111": [-2.69, -2.95, 0.1], "O191": [-2.99, -1.61, -2.2]}}, "other_routes_in_r²SCAN": ["Its top lies 0.06 eV over the given one's."], "in_a_second_code_eV": {"about": "r²SCAN single points on the same structures, over the start and uncorrected.", "VASP 6.6.1": {"top": 0.87, "end": 0.07}, "our DFT code": {"top": 0.87, "end": 0.07}}, "run_times": ["r²SCAN relaxation in our DFT code (212 atoms): 55 s on 16 vCPUs (AMD EPYC).", "r²SCAN single point with a search for lower states in our DFT code, 5 runs (211 to 213 atoms): 92 to 478 s each on 16 vCPUs (AMD EPYC, AMD EPYC 9755, Intel Xeon).", "searches for saddles and their ends with a learned potential, and not DFT (213 atoms): 26 s on one shared H100.", "r²SCAN single point in our DFT code, 2 runs (213 atoms): 47 to 74 s each on 16 vCPUs (AMD EPYC 9755, Intel Xeon 6975P-C).", "r²SCAN relaxation of a reaction's end in our DFT code, 5 runs (211 to 213 atoms): 88 to 436 s each on 16 vCPUs (AMD EPYC, Intel Xeon).", "r²SCAN elastic band in our DFT code, 2 runs (213 atoms): 1,166 to 1,361 s each on 16 vCPUs (Intel Xeon).", "HSE06 relaxation in our DFT code (212 atoms): 258 s on 16 vCPUs (AMD EPYC).", "HSE06 single point with a search for lower states in our DFT code (212 atoms): 30 s on one H200.", "HSE06 relaxation of a reaction's end in our DFT code, 2 runs (213 atoms): 460 to 1,610 s each on 16 vCPUs (AMD EPYC 9755, Intel Xeon).", "HSE06 elastic band in our DFT code (213 atoms): 104 s on one H100.", "HSE06 single point with a search for lower states in our DFT code, 4 runs (211 to 213 atoms): 30 to 41 s each on one H100.", "HSE06 relaxation of a reaction's end in our DFT code (211 atoms): 21 s on one H100.", "HISS single point with a search for lower states in our DFT code, 4 runs (211 to 213 atoms): 45 to 70 s each on one H100.", "HISS single point with a search for lower states in our DFT code (212 atoms): 56 s on one H200.", "r²SCAN displacements of hydrogen in our DFT code, 3 runs (213 atoms): 326 to 717 s each on 16 vCPUs (AMD EPYC 9755, Intel Xeon)."]}